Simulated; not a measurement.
{"formula": "Pd3PtIn2Te6", "space_group": "P-3m1", "property": "plasma frequency and Fermi velocity", "method": {"name": "r²SCAN+rVV10", "program": "The DFT code and BoltzTraP2 26.3.1", "known_error": "In our tests on 28 metals, its plasma frequencies missed the measured ones by 13% in the median and were mostly too high, most of all in the magnets Fe and FeSn, at 1.7 and 2.6 times the measured."}, "notes": ["BoltzTraP2 interpolated the bands from 224 irreducible k-points. The sums over the Fermi surface are at 300 K, without spin–orbit coupling. The plasma frequency is Drude's, unscreened. All electrons are taken to have one mean free path λ, which isn't calculated. Correlations that make electrons heavier are left out."], "structure": {"cell": {"a": 7.987, "c": 5.372}, "sites": [["Pd", "3e", 0.5, 0, 0], ["Pt", "1a", 0, 0, 0], ["In", "2d", "1/3", "2/3", 0.2999], ["Te", "6i", 0.1697, 0.8303, 0.7478]], "relaxed_in": "r²SCAN+rVV10", "starting_structure": "a calculated one from the Open Quantum Materials Database"}, "values": {"plasma_frequency_eV": 3.31, "rms_fermi_velocity_1e5_m_per_s": 5.52, "resistivity_times_mean_free_path_1e-16_ohm_m2": 27.2, "lowest_plasma_frequency_eV": 3.0, "highest_plasma_frequency_eV": 3.46, "resistivity_times_mean_free_path_along_best_axis_1e-16_ohm_m2": 25.8, "resistivity_times_mean_free_path_along_worst_axis_1e-16_ohm_m2": 30.6}, "ground_state": {"method": "r²SCAN+rVV10", "program": "dft", "energy_above_hull_meV_per_atom": 17, "magnetic_order": "none"}, "notes_on_the_results": {"notes": ["The plasma frequency is 3.46 eV in the ab plane and 3.00 along c, with a root mean square of 3.31. On their own k-mesh, these sums have 0.34 states per eV and atom at the Fermi level.", "The resistivity times λ is 25.8 × 10⁻¹⁶ Ω m² in the ab plane and 30.6 along c, with a harmonic mean of 27.2."]}, "run_times": {"this_property": ["r²SCAN+rVV10 single point with band energies, 5 runs (12 atoms, 180 k-points): from 10 s (bands at 37 k-points) to 43 s (bands at 320 k-points) on 16 vCPUs (AMD EPYC), summing to 2.2 min.", "BoltzTraP2, band interpolation and Boltzmann transport, 3 runs (12 atoms, 4 bands): from 4 s (104 irreducible k-points) to 8 s (224 irreducible k-points) on 4 vCPUs, summing to 19 s.", "Together these used 37 vCPU-minutes."]}}